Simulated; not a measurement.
{"step": "Ir(cyclo[CCHCHCHCH])(CH2CHCHCH2)* → Ir(CH2CHCHCH2)* + cyclo[CCHCHCHCH]*", "face": "Ir(111)", "about": "Part of a network of reactions for the thermal atomic layer deposition of Ir on itself. The slab was cut from the crystal at rev-vdW-DF2's lattice (a = 3.859 Å), and is 11.1 Å thick, with its lowest 67% of atoms held. In rev-vdW-DF2's tests of this slab with Cl, CO and an adatom, a finer k-mesh than the energies' moved an energy of adsorption by up to 0.02 eV (1.0%), a wider cell (where the site was the same) by 0.05 eV (2.3%), and more held layers by 0.06 eV (2.9%), where the percentages are of those energies' mean size.", "method": "Plane-wave PAW DFT in our DFT code. rev-vdW-DF2 made the structures and vibrations, from starts that learned potentials proposed, and r²SCAN+rVV10, optB88-vdW and RPBE are single points on those structures. optB88-vdW is close kin to rev-vdW-DF2, so their agreement shows little, and RPBE has no dispersion, so it binds large fragments too weakly. A star marks what is adsorbed. Each fragment is alone in its cell on a clean face, where a film that grows is crowded and rough. Energies are electronic, with no zero-point energy unless they say so. The slab is Ir150, with its lowest 100 atoms held, in a cell of 1.61 nm² by 30 Å, with a dipole correction. Its k-mesh is 2×2 shifted for structures and 3×3 shifted for energies, which are extrapolated from a Gaussian smearing of 0.2 eV. Each energy had a search for lower electronic states. rev-vdW-DF2's also tested for a magnet, and the other methods have spin only where it found one. Wavenumbers are with the slab held still, so by the reduced mass the stretch of a bond to one of its atoms is too low, by up to about half where that atom is much the lighter. Reactants and products are each at their lowest found, and apart, from runs that aren't among those timed here. Atoms count as bonded within 1.22 times the sum of their covalent radii plus 0.1 Å, and hollows of different stacking aren't told apart.", "search": "The learned potential PET-MAD began 32 scans, and refined the lowest, which it also tried at 24 other places. Another learned potential climbed from 32 copies of the lowest tops. DFT tried 3 of the lowest paths, and a lower one may exist. Moves between sites and conformers are taken to be faster than the step. One calculator jumped between all these structures, which is the likely cause of any warning on its trajectory's energy.", "known_errors": ["Against 15 barriers of small molecules on Ru, Rh, Ir and NiAl, derived from measurements (three are those of functionals that match molecular beams, one of them RPBE), the mean absolute error was 0.41 eV (46% of the mean size) in rev-vdW-DF2, 0.50 (55%) in r²SCAN+rVV10, 0.35 (39%) in optB88-vdW and 0.16 (18%) in RPBE. On average rev-vdW-DF2 put the 7 from the gas 0.56 eV (77%) too low, the 5 splittings on the surface 0.29 eV (31%) too low and the 3 recombinations 0.28 eV (22%) too high. In rev-vdW-DF2, 29 differences between them of over 0.2 eV (0.87 on average) were 58% off, and 86% had the right sign. So rev-vdW-DF2 missed our pass mark (0.2 eV and 25%, with differences under 50% off and 85% right in sign). RPBE met it. Trends between faces are barely tested. No measured case had a halogen, a precursor or a large ligand, or was on Mo or a silicide.", "In all 26 whole reactions that were checked against tabulated enthalpies (of metal halides, carbonyls and RuO₄), all four methods put the way from the gaseous precursor to the film too far uphill, by a mean 1.6 to 1.9 eV a molecule (47% to 57% of the mean size). Their spread doesn't show this error, and how it's shared among the steps is unknown.", "A random 162 steps were searched again on PET-MAD alone, about three times as hard and from another seed. In rev-vdW-DF2 its top was over 0.1 eV lower (about 14% of a typical barrier) in 24, and that much higher in 11. Only 10 of the lower ones were converged saddles that lead to the products, and those were at most 0.5 eV lower.", "As a test of the program alone, VASP made r²SCAN+rVV10 single points on the same structures for 1099 steps of smaller fragments without spin. Its barriers differed from our DFT code's by a mean 0.004 eV (0.6% of their mean size), and by at most 0.03."], "outcome": "The top is a saddle that was converged on DFT's forces, with a negative curvature along its mode. DFT relaxations from its two sides gave the structures before and after it. Those could stop at 0.05 eV/Å, so either may be a shelf and no true minimum. The Ir–C distance is already 2.61 Å in the minimum before this saddle, which is past what counts as a bond. DFT also followed that first stretch, and its top lies 0.14 eV lower in rev-vdW-DF2.", "top_above_the_reactants_eV": {"rev-vdW-DF2": 1.17, "r²SCAN+rVV10": 1.32, "optB88-vdW": 1.05, "RPBE": 0.97, "range": "0.35 eV, 31% of their mean size (0.27 eV without RPBE)"}, "reaction_energy_eV": {"rev-vdW-DF2": 0.76, "r²SCAN+rVV10": 0.91, "optB88-vdW": 0.7, "RPBE": 0.2, "range": "0.71 eV, 111% of their mean size (0.21 eV without RPBE)", "signs": "agree"}, "rates": {"about": "By transition-state theory, at kT/h over the highest in free energy of the top and the two sides, with no tunnelling, diffusion or count of equivalent paths. Where two fragments meet, a constant is per site, and is to be multiplied by both coverages. The adsorbate's atoms vibrate harmonically on a rigid slab, with imaginary modes and those under 50 cm⁻¹ raised to that, which understates the entropy of what is loosely bound.", "°C": [200, 300, 400], "forward": {"rev-vdW-DF2_zero_point_change_to_the_top_eV": -0.02, "rev-vdW-DF2_prefactor_over_the_top_at_300_°C_per_s": "2.4e+13", "log10_rate_constant_per_s": {"rev-vdW-DF2": [1.1, 3.3, 4.8], "r²SCAN+rVV10": [-0.5, 1.9, 3.7], "optB88-vdW": [2.3, 4.3, 5.7], "RPBE": [3.2, 5.0, 6.3], "range": [3.7, 3.1, 2.6], "range_without_RPBE": [2.8, 2.4, 2.0]}}, "backward": {"rev-vdW-DF2_zero_point_change_to_the_top_eV": -0.04, "rev-vdW-DF2_prefactor_over_the_top_at_300_°C_per_s": "1.1e+12", "log10_rate_constant_per_s": {"rev-vdW-DF2": [8.0, 8.8, 9.3], "r²SCAN+rVV10": [8.0, 8.7, 9.2], "optB88-vdW": [8.7, 9.3, 9.7], "RPBE": [4.2, 5.6, 6.6], "range": [4.5, 3.7, 3.1], "range_without_RPBE": [0.7, 0.6, 0.5]}}}, "in_rev-vdW-DF2": {"apart": {"Ir(cyclo[CCHCHCHCH])(CH2CHCHCH2)*": "Ir to 3 Ir; C to 1 Ir (×8)", "Ir(CH2CHCHCH2)*": "Ir to 3 Ir", "cyclo[CCHCHCHCH]*": "C to 2 Ir; C to 1 Ir (×4)"}, "along_the_path": {"before": {"eV_against_the_top_on_the_structures_mesh": -0.14, "parting_Ir1–C12_Å": 2.61, "bonded": "Ir to 3 Ir; C to 1 Ir (×4); C to 2 Ir"}, "top": {"eV_against_the_top_on_the_structures_mesh": 0.0, "parting_Ir1–C12_Å": 3.37, "bonded": "Ir to 4 Ir; C to 1 Ir (×4); C to 3 Ir"}, "after": {"eV_against_the_top_on_the_structures_mesh": -0.06, "parting_Ir1–C12_Å": 3.46, "bonded": "Ir to 4 Ir; C to 1 Ir (×6); C to 3 Ir"}}, "at_the_top": {"bonds_to_the_slab_Å": {"Ir1–Ir(s)": [2.46, 2.48, 2.86, 2.89], "C7–Ir(s)": [2.18], "C9–Ir(s)": [2.14], "C12–Ir(s)": [2.05, 2.46, 2.47], "C13–Ir(s)": [2.12], "C19–Ir(s)": [2.14]}, "own_bonds_Å": {"Ir1–C2": 2.11, "Ir1–C5": 2.16, "C2–C5": 1.43, "C5–C7": 1.48, "C7–C9": 1.5, "C12–C13": 1.48, "C13–C15": 1.47, "C15–C17": 1.39, "C12–C19": 1.48, "C17–C19": 1.47}, "bader_charge_e": -0.31, "bader_charges_e": {"Ir1": 0.13, "C2": -0.14, "C5": -0.07, "C7": -0.06, "C9": -0.1, "C12": -0.2, "C13": -0.11, "C15": -0.06, "C17": -0.05, "C19": -0.11}, "work_function_eV": {"clean": 5.75, "with_it": 4.67}, "d_band_centre_of_the_bonded_atoms_when_clean_eV": -2.13, "largest_move_of_a_slab_atom_Å": 0.32, "wavenumbers_cm-1": "34 71 73 88 130 139 147 185 192 227 290 313 341 399 422 469 509 558 600 618 689 694 729 768 779 793 814 839 872 893 916 944 953 961 1002 1007 1023 1061 1062 1088 1162 1178 1216 1238 1260 1314 1374 1393 1415 1429 2942 2966 2992 2993 3008 3059 3075 3076 3114 3130", "structure_Å": "Ir1 0.00 0.00 1.96; C2 0.01 0.93 3.86; H3 -0.52 0.35 4.62; H4 1.04 1.22 4.12; C5 -0.74 1.77 2.97; H6 -1.84 1.69 2.98; C7 -0.22 2.98 2.30; H8 0.81 3.22 2.61; C9 -1.10 4.19 2.19; H10 -2.11 4.01 2.61; H11 -0.65 5.08 2.64; C12 1.23 -3.13 1.76; C13 2.57 -2.58 2.10; H14 2.69 -1.58 2.52; C15 3.40 -3.70 2.55; H16 4.42 -3.59 2.94; C17 2.64 -4.86 2.58; H18 2.96 -5.83 2.95; C19 1.28 -4.56 2.13; H20 0.41 -5.09 2.52; Ir(s) 0.00 -2.38 0.31; Ir(s) -1.52 -0.12 0.00; Ir(s) 1.48 -0.05 0.00; Ir(s) 0.02 2.29 0.25; Ir(s) -1.35 4.62 0.11; Ir(s) 1.33 -4.85 0.01; Ir(s) 2.80 -2.40 0.00"}}, "notes": ["Whatever has over nine atoms other than H is in a wider cell than the rest. Each energy is taken against its own cell's clean slab."], "doubts": ["Some of these results are doubtful; see the notes after them."], "notes_on_the_results": {"doubts": ["Ir(cyclo[CCHCHCHCH])(CH2CHCHCH2)* has a ring that lies on the slab, and holds its Ir by only one carbon, so it's well on the way to splitting.", "On a rigid slab the saddle has no imaginary mode, so its lowest one is left out of the rates."]}, "run_times": ["a search for a fragment's poses with the learned potential PET-MAD (170 atoms): 1,754 s on 16 vCPUs (AMD EPYC).", "a search for a step's saddles with the learned potential PET-MAD (170 atoms): 2,610 s on 16 vCPUs (AMD EPYC).", "rev-vdW-DF2 search for a saddle and its ends in our DFT code, with the learned potential PET-MAD choosing the steps, 3 runs (170 atoms): 1,724 to 4,456 s each on 16 vCPUs (AMD EPYC).", "rev-vdW-DF2 relaxation of a slab in our DFT code (150 atoms): 177 s on 16 vCPUs (AMD EPYC).", "a run of our DFT code that needed more memory, 2 runs (150 to 170 atoms): 260 to 334 s each on 16 vCPUs (AMD EPYC).", "rev-vdW-DF2 single point on a slab in our DFT code, with a search for lower electronic states, 2 runs (150 to 170 atoms): 962 to 1,998 s each on 32 vCPUs (AMD EPYC, Intel Xeon).", "r²SCAN+rVV10 single point on a slab in our DFT code, with a search for lower electronic states, 2 runs (150 to 170 atoms): 475 to 1,665 s each on 16 vCPUs (AMD EPYC, Intel Xeon).", "optB88-vdW single point on a slab in our DFT code, with a search for lower electronic states, 2 runs (150 to 170 atoms): 189 to 380 s each on 16 vCPUs (AMD EPYC, Intel Xeon).", "RPBE single point on a slab in our DFT code, with a search for lower electronic states, 2 runs (150 to 170 atoms): 123 to 252 s each on 16 vCPUs (AMD EPYC, Intel Xeon).", "rev-vdW-DF2 single point on a slab in our DFT code, with a search for lower electronic states (150 atoms): 111 s on 16 vCPUs (AMD EPYC).", "searches for saddles and their ends with a learned potential, and not DFT (170 atoms): 44 s on one shared H100.", "rev-vdW-DF2 force constants of an adsorbate by finite differences in our DFT code, 4 runs (170 atoms): 1,743 to 6,806 s each on 16 vCPUs (AMD EPYC, Intel Xeon)."]}